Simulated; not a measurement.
{"formula": "La6Ge2SiSe3", "space_group": "C2/m", "property": "orbital make-up of the electronic states", "method": {"name": "r²SCAN+rVV10, with Löwdin's projections of the states", "program": "our DFT code", "known_error": "In our tests on 61 crystals, our DFT code and VASP agreed within 0.05 eV on a centre and 1 point on a share nine times in ten, but another choice of orbitals often changes a share by 10 to 60% of itself, and typically moves a centre by 0.1 eV, or by 0.3 for an early metal's d and 0.7 for a metal's p."}, "notes": ["Our DFT code projects the states on free atoms' orbitals, made orthogonal by Löwdin's method, and our own script averages over energy, so counts and shares are approximate.", "A shell's centre is the mean energy of the middle 80% of its filled states, over all its element's atoms, and its marks are the means around their 10% and 90% points. Its count includes its share of the bonds, so a formally empty shell has one too.", "Energies are from the Fermi level, and states are counted down to −12 eV, or −17 for La 5d, Ge 4s, Ge 4p, Si 3p and Se 4p. A shell may have gaps between its marks, so its centre is a mean and needn't be a level. Weight in a distant band can pull a mark far out, and the centre too.", "Densities of states are of both spins, and are converged to about 5%, except beside narrow peaks and in dips. Those at the Fermi level are averaged over about 0.1 eV, so beside a steep edge they take in its tail.", "The rest of the states lies in shells that aren't named, such as most elements' outer s, or in no orbital, as between the atoms. Most metals' empty p shells aren't projected on, so their neighbours' counts and shares take in part of that weight.", "The d shell of La is wide enough to take in part of the neighbours' states, so its weight in the filled states and at the Fermi level can be too high.", "The f shell of La is empty in the free atom, so its count is mixed in from other states, and its weight in the filled states and at the Fermi level depends much on the projection.", "These states are calculated without spin–orbit coupling, which would split Se 4p."], "caution": "The crystal's structure or ground state is in some doubt; see the notes after the results.", "values": {"filled_shells": {"La 5d": {"electrons_per_atom": 2.0, "centre_eV": null, "lower_mark_eV": null, "upper_mark_eV": -0.4}, "La 4f": {"electrons_per_atom": 0.1, "centre_eV": -1.33, "lower_mark_eV": -4.0, "upper_mark_eV": -0.2}, "Ge 4s": {"electrons_per_atom": 1.4, "centre_eV": -7.09, "lower_mark_eV": -7.3, "upper_mark_eV": -6.5}, "Ge 4p": {"electrons_per_atom": 3.1, "centre_eV": -0.8, "lower_mark_eV": -2.5, "upper_mark_eV": -0.3}, "Si 3p": {"electrons_per_atom": 3.1, "centre_eV": -0.79, "lower_mark_eV": -2.6, "upper_mark_eV": -0.3}, "Se 4p": {"electrons_per_atom": 4.6, "centre_eV": -3.41, "lower_mark_eV": -3.9, "upper_mark_eV": -2.7}}, "states_at_the_fermi_level_per_eV_per_atom": 0.16, "mean_states_per_eV_per_atom_in_ranges_from_the_fermi_level": {"−1.5 to 0 eV": 0.99, "−0.3 to 0 eV": 0.42, "0 to 0.3 eV": 0.12, "0 to 1.5 eV": 0.33}, "shares_at_the_fermi_level_percent": {"La 5d": 40, "Ge 4p": 29, "Si 3p": 13, "La 4f": 10, "Se 4p": 7, "the rest": 2}, "states_at_the_fermi_level_per_eV_per_atom_of_its_element": {"La 5d": 0.12, "La 4f": 0.031, "Ge 4s": 0.0, "Ge 4p": 0.27, "Si 3p": 0.24, "Se 4p": 0.043}}, "structure": {"cell": {"a": 19.105, "b": 4.376, "c": 8.768, "beta": 103.39}, "sites": [["La", "4i", 0.164, 0, 0.0885], ["La", "4i", 0.1688, 0, 0.5777], ["La", "4i", 0.4978, 0, 0.7563], ["Ge", "4i", 0.3334, 0, 0.6668], ["Si", "2a", 0, 0, 0], ["Se", "2c", 0, 0, 0.5], ["Se", "4i", 0.3333, 0, 0.1667]], "relaxed_in": "r²SCAN+rVV10", "starting_structure": "a calculated one from the Alexandria database"}, "ground_state": {"method": "r²SCAN+rVV10", "program": "our DFT code", "energy_above_hull_meV_per_atom": 35, "magnetic_order": "none"}, "notes_on_the_results": {"notes": ["Part of La 5d lies far down, among the s bands, which pull its lower mark down to −7.4 eV, and can pull its centre too, which comes out at −2.05 eV, so neither is given as a value.", "Within 1.5 eV of the Fermi level the density of states, per eV and atom and averaged over about 0.1 eV, is highest (1.59) at −0.70 eV. It stays above half of that from −1.23 to −0.28 eV. Within 1.5 eV of the Fermi level it is lowest (0.11) at +0.10 eV.", "The remaining notes are on the crystal's structure and ground state.", "The ground state's bands, in r²SCAN+rVV10, touch or overlap only slightly, and that functional can close a real gap."]}, "run_times": {"this_property": ["Our DFT code, r²SCAN+rVV10 single point with density of states (12 atoms, 256 k-points, 2,048-point k-mesh for the density of states): 3.2 min on 16 vCPUs (Intel Xeon)."]}}